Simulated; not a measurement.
{"formula": "Sb2AsS2", "space_group": "C2/m", "property": "surface energy and band edges", "of": {"face": "(1 0 0)", "termination": "Sb, with S at 1.03 Å and AsS at 2.01 Å beneath it as cut"}, "method": {"name": "r²SCAN+rVV10 on a slab, with HSE06 for the band edges that are marked so", "program": "dft", "known_error": "In our tests on ten faces, ionisation energies were on average 0.4 eV off in HSE06 and 0.8 in r²SCAN, and up to 1.1 and 1.7 too low (MgO), and seven faces' affinities 0.3 and 0.4 eV off on average, and up to 0.9 and 1.2; the surface energy is untested."}, "notes": ["Layers, chains or molecules can stay where the learned potential left them, with forces under the limit, so the outer atoms' moves are unsure.", "The cut isn't flat, but goes round some atoms.", "The cut breaks 7.9 Sb–S (2.82 Å) bonds per nm², besides 4.0 Sb–As (3.42 Å) contacts, for the two new faces together.", "The slab is bare and stoichiometric. A learned potential (PET-OMat) chose its cut and starting positions, from which r²SCAN+rVV10 relaxed it, with its middle held. A reconstruction may have been missed.", "The values leave out spin–orbit coupling."], "caution": "The crystal's structure or ground state is in some doubt; see the notes after the results.", "structure": {"cell": {"a": 10.886, "b": 3.95, "c": 12.747, "beta": 116.44}, "sites": [["Sb", "4i", 0.0499, 0, 0.3301], ["Sb", "4i", 0.1909, 0, 0.1011], ["As", "4i", 0.3949, 0, 0.5117], ["S", "4i", 0.2037, 0, 0.7369], ["S", "4i", 0.3996, 0, 0.0747]], "relaxed_in": "r²SCAN+rVV10", "starting_structure": "a measured one from the Crystallography Open Database", "slab": {"atoms": 50, "thickness_A": 24.4, "surface_cell": {"a": 3.95, "b": 12.75, "gamma": 90.0}}}, "values": {"surface_energy_J_per_m2": 0.47, "ionisation_energy_eV": 4.13, "electron_affinity_eV": 3.78, "ionisation_energy_hse06_eV": 4.18, "electron_affinity_hse06_eV": 3.54, "gap_at_face_eV": 0.35, "tensile_surface_stress_averaged_over_directions_N_per_m": -0.1, "outer_atoms_move_out_from_slab_middle_A": {"Sb": -0.47}}, "ground_state": {"method": "r²SCAN+rVV10", "program": "dft", "energy_above_hull_meV_per_atom": 0, "magnetic_order": "none"}, "notes_on_the_results": {"notes": ["The remaining notes are on the crystal's structure and ground state.", "In r²SCAN+rVV10, a gap as narrow as this crystal's is often half the real one, or less."]}, "run_times": {"this_property": ["The learned potential PET-OMat, first guess at the structure, which DFT may not use (10 atoms): 16 s on 4 vCPUs (AMD EPYC).", "The learned potential PET-OMat, screening and relaxations of candidate slabs, 3 runs (at most 128 atoms): from 53 s (1 face) to 4.3 min (16 faces) on 16 vCPUs (AMD EPYC), summing to 6.6 min.", "r²SCAN+rVV10 relaxation in a fixed cell, 9 runs (cell with vacuum): from 2.5 min (30 atoms, 30 k-points, 2 steps) to 11 min (30 atoms, 12 k-points, 12 steps) on 16 vCPUs (AMD EPYC), summing to 56 min.", "r²SCAN+rVV10 single point, 16 runs: from 7 s (10 atoms, 168 k-points) to 4.7 min (50 atoms, 70 k-points, cell with vacuum) on 16 vCPUs, summing to 19 min.", "r²SCAN+rVV10 single point with band energies, 3 runs (24 k-points, cell with vacuum): from 93 s (40 atoms, bands at 26 k-points) to 6.0 min (50 atoms, bands at 21 k-points) on 16 vCPUs, summing to 13 min.", "r²SCAN+rVV10 single point with band energies, 2 runs (10 atoms, bands at 1 k-point): 18 s (100 k-points) and 19 s (108 k-points) on 4 vCPUs (AMD EPYC).", "HSE06 single point with band energies (10 atoms, 100 k-points, bands at 3 k-points): 39 min on 16 vCPUs (AMD EPYC).", "HSE06 single point, 4 runs (30 atoms, cell with vacuum): from 12 min (10 k-points) to 53 min (12 k-points) on 16 vCPUs (AMD EPYC), summing to 2.4 h.", "Together these used 74 vCPU-hours.", "These runs were for 4 cuts of its faces together."]}}